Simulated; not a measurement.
{"formula": "NiPd3Sn6", "space_group": "P2_1/c", "property": "orbital make-up of the electronic states", "method": {"name": "r²SCAN, with Löwdin's projections of the states", "program": "our DFT code", "known_error": "In our tests on 61 crystals, our DFT code and VASP agreed within 0.05 eV on a centre and 1 point on a share nine times in ten, but another choice of orbitals often changes a share by 10 to 60% of itself, and typically moves a centre by 0.1 eV, or by 0.3 for an early metal's d and 0.7 for a metal's p."}, "notes": ["Our DFT code projects the states on free atoms' orbitals, made orthogonal by Löwdin's method, and our own script averages over energy, so counts and shares are approximate.", "A shell's centre is the mean energy of the middle 80% of its filled states, over all its element's atoms, and its marks are the means around their 10% and 90% points. Its count includes its share of the bonds, so a formally empty shell has one too.", "Energies are from the Fermi level, and states are counted down to −12 eV, or −17 for Sn 5s and Sn 5p. A shell may have gaps between its marks, so its centre is a mean and needn't be a level. Weight in a distant band can pull a mark far out, and the centre too.", "Densities of states are of both spins, and are converged to about 5%, except beside narrow peaks and in dips. Those at the Fermi level are averaged over about 0.1 eV, so beside a steep edge they take in its tail.", "The rest of the states lies in shells that aren't named, such as most elements' outer s, or in no orbital, as between the atoms. Most metals' empty p shells aren't projected on, so their neighbours' counts and shares take in part of that weight.", "These states are calculated without spin–orbit coupling, which would split Sn 5p."], "values": {"filled_shells": {"Ni 3d": {"electrons_per_atom": 8.9, "centre_eV": -2.15, "lower_mark_eV": -3.3, "upper_mark_eV": -1.1}, "Pd 4d": {"electrons_per_atom": 9.3, "centre_eV": -3.53, "lower_mark_eV": -5.1, "upper_mark_eV": -2.1}, "Sn 5s": {"electrons_per_atom": 1.5, "centre_eV": -7.24, "lower_mark_eV": -9.9, "upper_mark_eV": -2.0}, "Sn 5p": {"electrons_per_atom": 2.5, "centre_eV": -3.34, "lower_mark_eV": -7.6, "upper_mark_eV": -0.6}}, "states_at_the_fermi_level_per_eV_per_atom": 0.38, "mean_states_per_eV_per_atom_in_ranges_from_the_fermi_level": {"−1.5 to 0 eV": 0.49, "−0.3 to 0 eV": 0.41, "0 to 0.3 eV": 0.38, "0 to 1.5 eV": 0.39}, "shares_at_the_fermi_level_percent": {"Sn 5p": 56, "Pd 4d": 16, "Sn 5s": 13, "Ni 3d": 9, "the rest": 6}, "states_at_the_fermi_level_per_eV_per_atom_of_its_element": {"Ni 3d": 0.34, "Pd 4d": 0.2, "Sn 5s": 0.086, "Sn 5p": 0.35}}, "structure": {"cell": {"a": 7.089, "b": 6.534, "c": 10.842, "beta": 124.56}, "sites": [["Ni", "2a", 0, 0, 0], ["Pd", "2d", 0.5, 0, 0.5], ["Pd", "4e", 0.2891, 0.1669, 0.763], ["Sn", "4e", 0.0749, 0.5214, 0.7546], ["Sn", "4e", 0.2436, 0.6698, 0.0912], ["Sn", "4e", 0.3877, 0.1421, 0.0672]], "relaxed_in": "r²SCAN", "starting_structure": "a calculated one from the Alexandria database"}, "ground_state": {"method": "r²SCAN", "program": "our DFT code", "energy_above_hull_meV_per_atom": 82, "magnetic_order": "none"}, "notes_on_the_results": {"notes": ["Within 1.5 eV of the Fermi level the density of states, per eV and atom and averaged over about 0.1 eV, is highest (0.59) at the lower end of that range. Within 1.5 eV of the Fermi level it is lowest (0.35) at +0.40 eV."]}, "run_times": {"this_property": ["Our DFT code, r²SCAN single point with density of states (20 atoms, 120 k-points, 800-point k-mesh for the density of states): 3.3 min on 16 vCPUs (Intel Xeon)."]}}